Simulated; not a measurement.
{"material": "amorphous Al₇₆Ti₂₄ oxide", "family": "silicate glasses and oxynitrides", "design": {"base": "Al", "second": "Ti", "second_percent": 24, "third": null, "third_percent": 0, "fourth": null, "fourth_percent": 0, "nitrogen": 0}, "nominal_atomic_percent": {"Al": 29.01, "O": 61.83, "Ti": 9.16}, "method": "One cell of this glass, which learned potentials quenched from the melt and DFT then relaxed. One cell's values scatter about the glass's. Springs kept the hot anions from pairing. So fast a quench leaves more disorder than a real glass has, and the composition may really crystallise or unmix. VASP then calculated the cells in r²SCAN+rVV10 at one k-point, without spin. A learned potential proposes how the ions follow a strain or a field, and directions in which it slides are pinned. That can leave one cell's modulus a fifth too high. The moduli are Voigt's averages, an upper bound. Neighbours are counted within 1.32 times the cation's usual distance to its three nearest anions, and their means are over the cations. The mean bond length averages each kind of bond's median. The formation energy is from the elements' crystals and molecules, with no correction. The electrons' responses are plain r²SCAN's. The spectrum is of independent electrons on a finer mesh, with the empty bands raised by HSE06's shift. Tauc's line is fitted where α is 30,000 to 200,000 per cm, and no gap is given where it ends well below the cells' lowest transitions. The index is at 633 nm, from ε∞ in a finite field, with that spectrum's dispersion.", "check_against_measurements": {"summary": "Against measurements on dense films and bulk glasses of oxides and oxynitrides, this method's mean error, and its root-mean-square error in a change, were: density 1% low and 5% (45 cases); Young's modulus 18% low and 21% (29 cases); index 1% high and 3% (34 cases); dielectric constant κ 3% low and 37% (76 cases); Tauc gap 13% low and 23% (31 cases, and 1 with no value). Over amorphous materials of all sorts, they were 1% high and 2% for 50 bond lengths, and 1% high and 13% for 53 coordination numbers. No formation energy or thermal conductivity was compared.", "properties": {"density": {"bar": "met", "least_change_taken_as_resolved": "12%"}, "Young's modulus": {"bar": "missed, with an error in a change of 21% (23% among films), against a bar of 11% and 64% for predicting no change", "least_change_taken_as_resolved": "26%"}, "refractive index": {"bar": "missed, with an error in a change of 4.1% among films, against a bar of 3.5% and 19% for predicting no change", "least_change_taken_as_resolved": "7%"}, "dielectric constant κ": {"bar": "missed, with an error in a change of 37% (45% among films), against a bar of 15% and 90% for predicting no change", "least_change_taken_as_resolved": "45%"}, "Tauc gap": {"bar": "missed, with an error in a change of 23%, against a bar of 9% and 39% for predicting no change", "least_change_taken_as_resolved": "26%"}, "mean bond length": {"bar": "missed, with an error in a change of 2.7% among films, against a bar of 2% and 22% for predicting no change", "least_change_taken_as_resolved": "4%"}, "mean coordination number": {"bar": "missed, with an error in a change of 13% (15% among films), against a bar of 10% and 69% for predicting no change", "least_change_taken_as_resolved": "17%"}}}, "atoms_in_the_cell": {"Al": 30, "O": 63, "Ti": 9}, "density_g_per_cm3": 3.36, "youngs_modulus_gpa": 136.363, "mean_coordination": 4.897, "mean_bond_length_angstrom": 1.843, "formation_energy_ev_per_atom": -3.226, "static_dielectric_constant": 12.672, "refractive_index": 1.858, "tauc_gap_ev": 4.131, "bulk_modulus_gpa": 122.468, "shear_modulus_gpa": 51.872, "electronic_dielectric_constant": 3.349, "hse06_gap_between_levels_at_gamma_ev": 4.103, "failures": [], "structure_from_the_learned_potential": {"cubic_cell_side_angstrom": 10.373, "positions_angstrom": {"Al": [[3.689, 7.083, 1.289], [1.155, 7.526, 4.497], [7.699, 8.695, 7.711], [0.656, 8.533, 1.334], [3.718, 5.949, 4.284], [10.183, 2.847, 2.667], [1.885, 3.242, 5.424], [6.276, 6.982, 2.552], [0.665, 0.752, 9.379], [9.011, 5.678, 4.162], [3.164, 1.304, 7.886], [8.29, 4.654, 1.473], [0.407, 4.423, 8.195], [3.217, 8.852, 5.822], [8.418, 9.716, 0.041], [6.697, 3.343, 5.036], [4.825, 9.632, 3.134], [7.361, 8.066, 4.734], [5.096, 9.769, 7.747], [7.245, 4.194, 8.091], [9.561, 6.772, 9.677], [5.618, 8.823, 10.319], [6.641, 6.283, 10.232], [7.932, 0.494, 5.824], [9.534, 3.324, 5.879], [6.123, 1.552, 9.763], [8.946, 2.171, 8.495], [1.63, 3.014, 10.278], [7.012, 1.884, 2.72], [4.345, 3.894, 6.431]], "O": [[6.712, 10.162, 6.911], [5.003, 2.568, 5.301], [0.247, 3.199, 4.355], [4.733, 6.756, 10.21], [4.703, 4.002, 10.06], [2.685, 5.68, 0.75], [4.617, 9.019, 1.482], [8.277, 4.313, 5.042], [2.831, 0.612, 2.049], [6.568, 5.267, 1.479], [0.789, 8.879, 3.169], [0.146, 2.698, 9.27], [0.19, 0.459, 4.742], [8.952, 3.947, 7.716], [1.391, 8.804, 5.931], [5.387, 0.915, 3.184], [8.408, 5.549, 10.32], [6.159, 8.425, 8.628], [0.718, 3.872, 6.577], [9.243, 0.619, 9.444], [0.223, 1.112, 2.429], [4.895, 1.234, 8.559], [8.271, 9.554, 4.552], [7.93, 0.478, 2.225], [8.659, 8.267, 9.285], [2.407, 8.246, 1.24], [3.377, 9.655, 4.172], [1.745, 6.141, 3.202], [7.269, 7.487, 6.4], [2.385, 1.467, 9.825], [0.209, 6.906, 0.776], [1.286, 0.668, 7.724], [1.087, 9.739, 0.012], [0.959, 3.582, 1.433], [6.758, 7.724, 0.939], [6.605, 5.759, 8.54], [6.22, 3.919, 6.716], [0.152, 6.081, 8.487], [5.941, 8.413, 3.709], [3.207, 4.373, 4.957], [9.124, 9.499, 6.959], [9.606, 5.154, 2.551], [2.043, 4.282, 9.147], [4.584, 8.139, 6.762], [4.542, 6.359, 2.687], [8.469, 2.993, 2.055], [4.112, 5.352, 7.608], [2.493, 1.818, 4.436], [7.533, 1.789, 4.617], [3.623, 10.306, 6.838], [6.735, 10.297, 10.233], [3.028, 2.793, 6.961], [4.056, 9.478, 9.493], [6.034, 2.258, 1.042], [7.648, 6.678, 3.638], [6.068, 3.433, 3.283], [9.342, 9.099, 1.433], [9.069, 1.697, 6.705], [10.057, 6.761, 4.93], [7.318, 2.658, 9.055], [3.678, 3.368, 2.299], [5.24, 5.927, 5.307], [2.865, 7.27, 4.994]], "Ti": [[1.81, 0.285, 3.535], [5.205, 3.814, 1.521], [9.322, 10.162, 3.035], [2.953, 9.934, 0.492], [4.21, 2.249, 3.732], [3.64, 5.243, 9.398], [5.565, 6.633, 6.926], [0.303, 10.155, 6.423], [1.082, 5.527, 1.725]]}}, "structure_relaxed_by_dft": {"cubic_cell_side_angstrom": 10.357, "positions_angstrom": {"Al": [[3.682, 7.059, 1.294], [1.16, 7.523, 4.483], [7.691, 8.697, 7.745], [0.676, 8.513, 1.343], [3.736, 5.963, 4.301], [10.194, 2.833, 2.654], [1.885, 3.264, 5.424], [6.276, 6.949, 2.549], [0.651, 0.758, 9.406], [9.011, 5.654, 4.163], [3.135, 1.311, 7.883], [8.281, 4.645, 1.466], [0.378, 4.447, 8.179], [3.223, 8.875, 5.799], [8.351, 9.792, 0.205], [6.686, 3.299, 4.989], [4.841, 9.59, 3.124], [7.351, 8.025, 4.735], [5.071, 9.766, 7.741], [7.215, 4.168, 8.052], [9.533, 6.81, 9.667], [5.597, 8.793, 10.294], [6.639, 6.279, 10.208], [7.923, 0.48, 5.815], [9.519, 3.302, 5.873], [6.086, 1.555, 9.737], [8.925, 2.166, 8.503], [1.634, 3.036, 10.249], [7.045, 1.845, 2.655], [4.335, 3.882, 6.406]], "O": [[6.702, 10.157, 6.925], [4.962, 2.568, 5.212], [0.246, 3.208, 4.341], [4.729, 6.735, 10.2], [4.684, 3.969, 10.055], [2.687, 5.66, 0.754], [4.609, 9.003, 1.473], [8.261, 4.284, 5.026], [2.856, 0.639, 2.077], [6.553, 5.25, 1.463], [0.8, 8.884, 3.179], [0.141, 2.703, 9.271], [0.135, 0.465, 4.727], [8.928, 3.929, 7.703], [1.392, 8.852, 5.874], [5.453, 0.867, 3.129], [8.406, 5.566, 10.318], [6.13, 8.373, 8.613], [0.709, 3.851, 6.582], [9.215, 0.633, 9.491], [0.241, 1.095, 2.427], [4.858, 1.238, 8.548], [8.229, 9.535, 4.514], [7.97, 0.447, 2.058], [8.629, 8.316, 9.328], [2.419, 8.244, 1.267], [3.414, 9.704, 4.171], [1.73, 6.164, 3.19], [7.263, 7.492, 6.412], [2.385, 1.482, 9.819], [0.237, 6.898, 0.757], [1.271, 0.662, 7.747], [1.095, 9.748, 0.067], [0.972, 3.573, 1.432], [6.739, 7.716, 0.948], [6.598, 5.734, 8.522], [6.2, 3.844, 6.679], [0.114, 6.109, 8.456], [5.934, 8.373, 3.709], [3.175, 4.432, 4.994], [9.1, 9.468, 6.92], [9.595, 5.154, 2.542], [2.024, 4.306, 9.116], [4.57, 8.15, 6.749], [4.537, 6.34, 2.692], [8.49, 2.978, 2.026], [4.129, 5.335, 7.601], [2.458, 1.83, 4.432], [7.546, 1.747, 4.57], [3.602, 10.312, 6.825], [6.668, 10.281, 10.185], [3.024, 2.785, 6.938], [4.03, 9.448, 9.474], [6.037, 2.24, 1.03], [7.641, 6.643, 3.638], [6.118, 3.399, 3.228], [9.345, 9.026, 1.488], [9.059, 1.673, 6.706], [10.045, 6.759, 4.925], [7.287, 2.649, 9.033], [3.682, 3.325, 2.323], [5.26, 5.933, 5.315], [2.879, 7.306, 4.958]], "Ti": [[1.788, 0.305, 3.555], [5.207, 3.794, 1.53], [9.324, 10.119, 3.047], [2.966, 9.936, 0.513], [4.191, 2.127, 3.668], [3.638, 5.235, 9.388], [5.557, 6.648, 6.939], [0.286, 10.164, 6.429], [1.069, 5.522, 1.726]]}}, "run_times": ["melt and quench on the learned potential PET-MAD-S 1.6 (with VASP's single points, to correct its pressure), 6 runs (97 to 102 atoms): 4,474 to 6,767 s each on 4 vCPUs (AMD EPYC).", "r²SCAN+rVV10 relaxation in VASP, 6 runs (97 to 102 atoms): 310 to 1,076 s each on 16 vCPUs (AMD EPYC).", "r²SCAN response to a field in VASP, 4 runs (97 to 102 atoms): 713 to 1,248 s each on 16 vCPUs (AMD EPYC).", "r²SCAN+rVV10 force constants in VASP, 4 runs (97 to 102 atoms): 474 to 1,117 s each on 16 vCPUs (AMD EPYC, Intel Xeon).", "r²SCAN+rVV10 elastic constants in VASP, 6 runs (97 to 102 atoms): 678 to 1,417 s each on 16 vCPUs (AMD EPYC).", "HSE06 levels in VASP, 4 runs (97 to 102 atoms): 96 to 188 s each on 16 vCPUs (AMD EPYC, Intel Xeon).", "r²SCAN optical spectrum in VASP, 4 runs (97 to 102 atoms): 325 to 619 s each on 16 vCPUs (AMD EPYC)."]}